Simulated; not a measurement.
{"material": "amorphous SiO₂/largely crystalline HfO₂ with an oxide layer of 75% In and 25% Ta", "family": "dipole layers between amorphous silica and largely crystalline hafnia", "design": {"dopant": "Ta", "codopant": "In", "share": 75}, "added_cations_1e14_per_cm2": {"In": 5.44, "Ta": 1.81}, "method": "Learned potentials made this structure. NEP89 quenched the two films, and PET-MAD relaxed them, and then, with every mass set to 25 u, melted the middle of the stack at 5000 K, held it at 3200 K for 4.5 ps, cooled it to 1400 K in 9 ps and then to 100 K, and relaxed it. r²SCAN at 500 eV (PAW, Γ point, dipole correction) then relaxed it for up to 12 steps, towards 0.12 eV/Å. Atoms tagged 0 stayed where the potentials put them, and those tagged 2 moved as one body. The undoped stacks' and crystalline oxides' values were calculated beforehand in the DFT code, with the same PAW files. A threshold shift is the vacuum step of a blank, which is the same stack with a layer of HfO₂, less this stack's.", "check_against_measurements": "This method missed its check: for six elements, differences between mean shifts were 0.32 V off, where 0.25 was allowed and predicting no change gives 0.44. That supports a large change's direction, and not its size. The other quantities are unchecked. No measured shift was compared for In.", "limits": "There is no silicon channel, gate metal or fixed charge, and the layer was put at the interface by hand. The potentials have no explicit long-range electrostatics. PET-MAD's energies favour large dipoles more than r²SCAN's do, so it probably exaggerates differences between layers. The slab's free faces can set its gap. The melt's height is fixed by an assumed volume for each oxide, which the added thickness mostly repeats.", "note": "This is one small glass. Its step scatters from glass to glass by 0.6 to 1.2 V, depending on the layer, so only the mean of many is a prediction. A state's shares are as the DFT code divides it among the atoms, and another division would give other shares.", "zero_of_the_shifts": "The blank only adds HfO₂ to HfO₂, which should shift nothing, yet its vacuum step lies 0.26 ± 0.05 V from that of the stack with no layer, for an unknown cause. So the zero of these shifts is unsure by about that much, and those from the blank were mostly more negative than the measured ones. This layer's mean shift is negative from the blank and positive from the stack with no layer, so the calculation doesn't show which way it moves a threshold.", "threshold_shift_of_all_cells_V": {"mean": -0.159, "standard_error": 0.066, "cells": 127, "mean_from_the_stack_with_no_layer": 0.106}, "r2SCAN": {"vacuum_step_hafnia_less_silica_eV": -1.766, "slab_gap_eV": 3.513, "highest_filled_state_shares": {"O": 0.96, "Si": 0.02, "Hf": 0.0, "In": 0.02, "Ta": 0.0}, "lowest_empty_state_shares": {"O": 0.54, "Si": 0.03, "Hf": 0.06, "In": 0.29, "Ta": 0.09}, "threshold_shift_V": -0.011, "largest_force_left_eV_per_angstrom": 0.061, "dopants": {"In": {"effective_coordination_number": 4.34, "oxygen_bond_angstrom": 2.092, "share_of_its_oxygens_on_Si": 0.52, "share_of_its_oxygens_on_Hf": 0.61}, "Ta": {"effective_coordination_number": 5.31, "oxygen_bond_angstrom": 1.967, "share_of_its_oxygens_on_Si": 0.25, "share_of_its_oxygens_on_Hf": 0.67}}, "Si_O_Si_bridges": 42, "oxygens_on_one_Si": 13, "O_O_bonds": 0}, "structure_from_the_learned_potentials": {"cell_angstrom": [10.5, 10.5, 30.0], "elements": "O O Si O Si Si Si O O O O Si O O O O O O O Si O Si O Si O Si Si O O Si O Si O O O O O Si O O Si O Si Si O O Si O O O O Si Si O O O Si O Si O O O O O O O O Si O Si Si O O O O O Hf O O Hf Hf Hf O O Hf O O O O O Hf O O Hf Hf Hf Hf O O O O O Hf O Hf O O O Hf O O O O O O O Hf Hf Hf Hf Hf O Hf Hf O O O O O O Hf O O Hf O O O Hf O O Hf O O O O O In O In In O O Ta O O O O O In In Ta In O O O O", "tags": "1010111001001001011010101001001001000011101110100000010011100111011000101121211111112112222112121211112112212112222211111121211111112111122111111111111111111111111111", "positions_angstrom": [[3.617, 1.374, 10.189], [4.858, 1.587, 7.832], [5.037, 6.954, 9.719], [4.294, 5.002, 6.91], [10.417, 1.125, 10.809], [4.02, 2.835, 12.801], [8.018, 4.714, 16.366], [9.667, 4.363, 6.314], [8.791, 8.791, 8.458], [2.971, 1.568, 12.648], [9.619, 6.216, 7.978], [8.195, 3.984, 6.935], [4.414, 6.056, 10.872], [8.882, 0.385, 5.363], [7.023, 5.058, 6.579], [10.273, 2.535, 9.997], [2.601, 3.229, 6.098], [1.357, 0.346, 10.88], [7.652, 2.677, 10.704], [2.325, 1.642, 6.199], [8.825, 3.765, 13.411], [7.65, 1.052, 6.209], [8.882, 8.998, 14.086], [9.894, 7.629, 8.714], [3.838, 9.748, 11.604], [5.708, 5.776, 7.167], [1.197, 8.036, 6.438], [0.262, 6.089, 12.509], [0.794, 8.129, 8.036], [0.125, 5.529, 6.884], [5.73, 8.259, 10.428], [8.999, 10.402, 8.463], [2.305, 1.253, 7.802], [5.311, 5.421, 13.334], [0.942, 1.291, 5.457], [7.701, 0.554, 7.761], [5.988, 5.991, 8.754], [3.509, 1.893, 8.709], [6.127, 0.37, 10.785], [8.157, 6.529, 12.272], [4.023, 5.666, 12.403], [0.524, 9.231, 5.586], [5.478, 9.507, 11.438], [2.893, 0.55, 11.369], [3.256, 0.939, 16.127], [8.339, 3.732, 8.532], [9.517, 2.27, 13.604], [3.242, 3.494, 8.719], [4.696, 9.592, 7.275], [5.389, 7.23, 6.505], [7.774, 2.646, 6.156], [4.857, 0.524, 6.574], [4.173, 8.086, 7.183], [9.316, 4.812, 10.686], [3.883, 7.493, 8.676], [3.593, 0.827, 5.59], [8.904, 3.444, 9.995], [3.066, 8.254, 16.357], [9.504, 6.223, 11.452], [1.544, 5.079, 7.544], [6.196, 0.616, 5.676], [7.626, 1.141, 12.758], [5.481, 2.546, 12.183], [9.934, 7.34, 10.323], [0.556, 6.672, 5.818], [9.327, 0.21, 10.025], [3.327, 4.166, 12.23], [10.387, 0.167, 5.943], [2.803, 8.039, 6.322], [2.924, 4.26, 7.314], [6.715, 1.68, 11.549], [10.269, 0.291, 7.553], [5.021, 2.791, 21.35], [8.462, 0.915, 21.847], [6.082, 4.537, 22.813], [6.216, 9.341, 12.895], [1.807, 6.283, 23.79], [5.012, 6.292, 21.324], [8.231, 0.912, 17.932], [1.388, 6.23, 20.144], [9.136, 8.056, 19.819], [3.623, 1.194, 18.123], [10.498, 9.067, 16.663], [8.484, 8.069, 21.797], [9.492, 1.035, 23.568], [7.734, 2.778, 20.295], [0.855, 1.248, 16.249], [6.08, 1.037, 22.82], [8.278, 2.784, 23.914], [3.136, 8.035, 23.751], [6.97, 6.289, 22.195], [9.95, 6.254, 19.269], [8.91, 1.351, 14.816], [1.807, 9.781, 23.794], [4.069, 8.04, 21.907], [6.97, 2.786, 22.195], [1.449, 2.782, 20.157], [8.276, 6.279, 23.91], [7.701, 4.822, 17.957], [0.601, 8.031, 20.635], [10.056, 9.796, 19.299], [5.38, 8.378, 18.286], [9.494, 4.535, 23.555], [3.088, 8.03, 19.988], [3.13, 4.515, 17.842], [3.132, 1.033, 23.741], [0.055, 2.777, 22.852], [8.113, 7.935, 17.979], [6.97, 9.787, 22.198], [8.491, 4.62, 21.818], [2.539, 6.275, 21.924], [8.275, 9.781, 23.921], [0.054, 6.282, 22.854], [0.054, 9.781, 22.863], [6.079, 8.037, 22.822], [0.767, 4.53, 24.628], [4.056, 4.537, 21.881], [4.091, 1.038, 21.927], [9.074, 8.055, 15.831], [8.947, 4.477, 19.796], [2.15, 2.488, 15.276], [0.507, 1.08, 20.623], [9.492, 8.035, 23.564], [1.705, 9.824, 16.067], [3.134, 4.537, 23.74], [6.874, 3.947, 15.511], [3.067, 1.053, 20.101], [2.544, 9.763, 21.927], [5.025, 9.784, 21.377], [2.98, 4.555, 19.964], [6.922, 9.825, 17.949], [7.501, 6.27, 20.194], [0.767, 1.035, 24.637], [9.015, 1.058, 19.855], [5.459, 0.616, 18.046], [2.143, 2.718, 18.3], [0.421, 4.452, 20.606], [1.806, 2.782, 23.788], [0.766, 8.029, 24.635], [4.576, 6.031, 17.795], [1.505, 9.807, 20.094], [0.529, 2.925, 14.118], [7.55, 9.79, 20.016], [2.558, 2.821, 21.936], [6.1, 0.774, 14.989], [2.468, 9.834, 18.245], [9.555, 1.96, 16.788], [7.397, 9.377, 16.011], [7.248, 5.236, 13.551], [10.464, 4.945, 14.408], [2.109, 6.37, 18.232], [1.605, 9.512, 14.156], [7.401, 10.25, 14.131], [4.026, 2.949, 14.428], [8.042, 6.143, 15.557], [0.163, 6.824, 15.109], [3.063, 6.727, 13.073], [2.11, 4.238, 16.106], [6.498, 6.534, 18.415], [1.35, 7.636, 13.521], [3.544, 7.779, 18.058], [5.525, 2.434, 15.835], [4.521, 3.09, 17.48], [10.064, 1.436, 12.34], [9.928, 2.77, 18.934], [9.474, 4.006, 16.22]]}, "structure_after_r2SCAN": {"cell_angstrom": [10.5, 10.5, 30.0], "elements": "O O Si O Si Si Si O O O O Si O O O O O O O Si O Si O Si O Si Si O O Si O Si O O O O O Si O O Si O Si Si O O Si O O O O Si Si O O O Si O Si O O O O O O O O Si O Si Si O O O O O Hf O O Hf Hf Hf O O Hf O O O O O Hf O O Hf Hf Hf Hf O O O O O Hf O Hf O O O Hf O O O O O O O Hf Hf Hf Hf Hf O Hf Hf O O O O O O Hf O O Hf O O O Hf O O Hf O O O O O In O In In O O Ta O O O O O In In Ta In O O O O", "tags": "1010111001001001011010101001001001000011101110100000010011100111011000101121211111112112222112121211112112212112222211111121211111112111122111111111111111111111111111", "positions_angstrom": [[3.613, 1.391, 10.2], [4.858, 1.587, 7.832], [5.025, 6.939, 9.716], [4.294, 5.002, 6.91], [10.409, 1.084, 10.804], [4.009, 2.828, 12.815], [7.873, 4.567, 16.317], [9.667, 4.363, 6.314], [8.791, 8.791, 8.458], [2.921, 1.564, 12.662], [9.619, 6.216, 7.978], [8.195, 3.984, 6.935], [4.388, 6.033, 10.859], [8.882, 0.385, 5.363], [7.023, 5.058, 6.579], [10.267, 2.517, 10.032], [2.601, 3.229, 6.098], [1.36, 0.328, 10.851], [7.636, 2.677, 10.695], [2.325, 1.642, 6.199], [8.679, 3.665, 13.377], [7.65, 1.052, 6.209], [8.808, 8.878, 14.088], [9.894, 7.629, 8.714], [3.856, 9.771, 11.604], [5.708, 5.776, 7.167], [1.197, 8.036, 6.438], [0.21, 5.99, 12.505], [0.794, 8.129, 8.036], [0.125, 5.529, 6.884], [5.715, 8.248, 10.425], [8.999, 10.402, 8.463], [2.305, 1.253, 7.802], [5.248, 5.389, 13.326], [0.942, 1.291, 5.457], [7.701, 0.554, 7.761], [5.988, 5.991, 8.754], [3.509, 1.893, 8.709], [6.163, 0.372, 10.791], [8.12, 6.495, 12.246], [3.97, 5.643, 12.382], [0.524, 9.231, 5.586], [5.485, 9.51, 11.416], [2.882, 0.547, 11.36], [3.124, 0.813, 16.034], [8.339, 3.732, 8.532], [9.232, 2.096, 13.501], [3.242, 3.494, 8.719], [4.696, 9.592, 7.275], [5.389, 7.23, 6.505], [7.774, 2.646, 6.156], [4.857, 0.524, 6.574], [4.173, 8.086, 7.183], [9.293, 4.798, 10.666], [3.883, 7.493, 8.676], [3.593, 0.827, 5.59], [8.901, 3.427, 9.988], [2.892, 8.121, 16.26], [9.476, 6.198, 11.436], [1.544, 5.079, 7.544], [6.196, 0.616, 5.676], [7.647, 1.238, 12.805], [5.455, 2.529, 12.172], [9.931, 7.326, 10.324], [0.556, 6.672, 5.818], [9.308, 0.195, 10.02], [3.286, 4.134, 12.226], [10.387, 0.167, 5.943], [2.803, 8.039, 6.322], [2.924, 4.26, 7.314], [6.71, 1.692, 11.552], [10.269, 0.291, 7.553], [4.801, 2.672, 21.266], [8.231, 0.786, 21.77], [5.851, 4.417, 22.733], [6.237, 9.338, 12.852], [1.576, 6.164, 23.71], [4.788, 6.17, 21.248], [8.073, 0.79, 17.852], [1.196, 6.106, 20.049], [8.941, 7.932, 19.758], [3.42, 1.094, 18.038], [10.366, 8.936, 16.623], [8.256, 7.954, 21.72], [9.262, 0.915, 23.488], [7.533, 2.656, 20.228], [0.757, 1.135, 16.186], [5.85, 0.917, 22.74], [8.047, 2.665, 23.835], [2.906, 7.915, 23.672], [6.739, 6.169, 22.115], [9.76, 6.134, 19.199], [8.792, 1.178, 14.82], [1.577, 9.661, 23.714], [3.844, 7.917, 21.834], [6.74, 2.666, 22.116], [1.242, 2.672, 20.081], [8.046, 6.159, 23.83], [7.54, 4.706, 17.907], [0.401, 7.906, 20.566], [9.862, 9.675, 19.236], [5.193, 8.26, 18.173], [9.263, 4.415, 23.475], [2.88, 7.901, 19.904], [2.909, 4.381, 17.714], [2.902, 0.913, 23.661], [-0.175, 2.657, 22.772], [7.941, 7.814, 17.91], [6.74, 9.667, 22.118], [8.258, 4.51, 21.743], [2.318, 6.155, 21.848], [8.045, 9.661, 23.841], [-0.176, 6.162, 22.774], [-0.176, 9.661, 22.783], [5.849, 7.917, 22.742], [0.537, 4.41, 24.548], [3.826, 4.418, 21.8], [3.864, 0.919, 21.853], [8.959, 7.898, 15.802], [8.745, 4.364, 19.735], [2.024, 2.286, 15.041], [0.304, 0.961, 20.564], [9.262, 7.915, 23.484], [1.554, 9.702, 16.0], [2.904, 4.417, 23.66], [6.762, 3.743, 15.501], [2.864, 0.926, 20.013], [2.324, 9.643, 21.85], [4.802, 9.663, 21.293], [2.755, 4.436, 19.876], [6.737, 9.727, 17.869], [7.286, 6.164, 20.115], [0.536, 0.915, 24.557], [8.819, 0.934, 19.791], [5.282, 0.536, 17.891], [1.932, 2.603, 18.224], [0.211, 4.339, 20.553], [1.575, 2.662, 23.708], [0.535, 7.909, 24.555], [4.372, 5.903, 17.738], [1.305, 9.685, 20.013], [0.309, 2.749, 14.073], [7.337, 9.677, 19.928], [2.343, 2.694, 21.863], [5.984, 0.657, 14.937], [2.3, 9.698, 18.167], [9.466, 1.864, 16.751], [7.27, 9.239, 15.955], [7.185, 5.169, 13.475], [10.392, 4.77, 14.397], [1.91, 6.246, 18.122], [1.461, 9.429, 14.087], [7.367, 10.181, 14.17], [3.99, 2.885, 14.436], [7.882, 6.002, 15.511], [0.046, 6.668, 15.101], [3.003, 6.708, 13.036], [1.959, 4.026, 15.943], [6.317, 6.415, 18.301], [1.248, 7.52, 13.526], [3.35, 7.66, 17.968], [5.4, 2.262, 15.901], [4.335, 2.986, 17.487], [10.019, 1.283, 12.331], [9.743, 2.652, 18.882], [9.354, 3.907, 16.203]]}, "run_times": ["melt and quench of 2 cells with the learned potential PET-MAD, 64 runs (166 atoms): 2,047 to 6,101 s each on 4 vCPUs (AMD EPYC, Intel Xeon).", "r²SCAN relaxation, 128 runs (166 atoms): 127 to 1,337 s each on 16 vCPUs (AMD EPYC, Intel Xeon).", "HSE06 single point, 4 runs (166 atoms): 655 to 1,292 s each on 16 vCPUs (AMD EPYC, Intel Xeon)."]}